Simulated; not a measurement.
{"film": "amorphous In–Ga oxide (In:Ga = 1:2)", "defect": "one added H", "method": "Plane-wave PAW DFT in VASP 6.6.1, with the potentials In_d, Ga_d_GW, Zn, O and H, at 450 eV, in a periodic amorphous cell of about 72 metal atoms, made self-consistent at the one k-point (¼, ¼, ¼). Each run begins with a rough one in PBEsol, which in a charged cell gives a BRMIX warning, as it starts from neutral atoms. Every run is a single point at a structure that r²SCAN relaxed in our DFT code, in a cell that a learned potential had quenched. A defect's structure is a minimum from a search about one site. It needn't be the lowest there, nor its charge the stable one. The cell has one defect for about 100 O, and a uniform background cancels any charge. Its O are matched to the perfect film's by the least movement, which also names any vacant site, and a distance from the defect is from the nearest of that site and its H. r²SCAN and LAK are meta-GGAs, and HSE06 is a screened hybrid. A shift is a core electron's binding energy, as XPS sees it, less its element's mean in the perfect cell. An initial-state shift has no hole, and is that of the depth of r²SCAN's 1s level, for the metals too. A shift with the hole comes from the cost in total energy of taking an electron from one atom's O 1s, In 3d, Ga 2p or Zn 2p shell and out of the cell, while the valence electrons relax, without spin, and the atoms and the other core electrons are held. That cost less the 1s level's depth is set against its mean over eight O, or two atoms of that metal, drawn at random from the perfect cell, and the difference is added to the initial-state shift. A defect's cell is aligned with the perfect one on the levels of the half of the atoms that lie furthest from the defect. The atoms described are any hydroxyl's O, the nearest metal to any H on metal and, where electrons are trapped, the nearby metal or pair of metals whose spheres gain most s electrons in r²SCAN. Beside an H, those must also match the metals that hold the electrons in our DFT code. If that leaves no O or no metal, the most changed one is added, which is that within 4 Å whose 1s level the defect moves most, up or down. In, Ga and Zn count as bonded to O within 2.65, 2.35 and 2.5 Å, and to H within 2.45, 2.2 and 2.25, and H to O within 1.3.", "film's_making": "The film is modelled by 8 cubic, periodic and stoichiometric cells of 180 atoms, with no surface and no hydrogen of their own. A learned potential cooled each from a melt, at 10 K/ps from 1,900 to 700 K, at no pressure. r²SCAN relaxed the cells to zero pressure, though a cube keeps a shear stress of about 1 GPa, and aged them: it put a vacancy (neutral, and +2) or a proton at each O, or a hydride beside each metal atom, relaxed, undid that and relaxed again, and kept any form that was over 0.04 eV lower with no O–O or metal–metal bond. A wider search can still find lower ones. A sputtered or ALD film isn't made so, and its structure may differ.", "known_errors": "An initial-state shift can have the wrong sign beside a defect: in our first 450 or so defects, r²SCAN's hole added 0.4 to 1.0 eV at a hydroxyl, and took 0.3 to 1.0 eV from a metal with trapped electrons, 0.2 ± 0.1 from a hydride's metal and 0.1 ± 0.2 from an O beside a vacancy. Beside a charged defect that was alone, with no free carriers, the shifts would be roughly 0.2 eV higher for each positive charge and lower for each negative one, which can be 100% of them, and that isn't added. The few drawn atoms leave the zero of the shifts with a hole unsure by about 0.04 eV, or 8% of a shift of 0.5 eV. In five defects' cells, a cutoff of 600 eV or four k-points moved r²SCAN's shifts by at most 0.01 eV, or 2% of their mean size. Between gases, such shifts were within about 5% of those of PySCF with all electrons, though each metal had only two or three gases. No larger cell was tried, and no second code has repeated a film.", "lab_check": "Against hydroxyls' measured O 1s shifts in eight crystalline hydroxides and oxyhydroxides, r²SCAN's were 14% (0.16 eV) off on average, mostly too small, which passes our bar of 25%. LAK's and HSE06's were 12% off. In amorphous InGaZnO₄, ZnGa₂O₄ and ZnAl₂O₄, seven separations of O 1s from a metal's line, less the same in that metal's own oxide, were 92% (0.23 eV) off in r²SCAN, which misses that bar, though the sources themselves scatter by 0.1 to 0.3 eV. The shifts of metal–metal bonds in GaSe and InSe had the right sign and were 33% too small, but are too few for a test. No shift at a vacancy or a hydride was checked.", "series": "XPS shifts: added H atoms in amorphous In–Ga oxide (In:Ga = 1:2)", "cell": {"name": "cell 1, site 152", "atoms_with_no_defect": "In24 Ga48 O108", "side_Å": 13.02, "film's_density_g/cm³": 5.82}, "charge": "−1", "hydrogen_is": "H on metal", "atoms_within_4_Å_of_the_defect_or_described_below,_by_their_numbers_in_this_cell,_xyz_in_Å": "H 180: 0.00 0.00 0.00; In 2: -0.73 1.44 -0.89; Ga 40: 0.90 -1.49 1.26; O 109: 2.42 -0.88 0.30; O 85: -0.27 -2.66 0.47; O 158: 0.42 -0.54 2.77; O 124: -1.42 2.19 1.21; O 152: -2.81 0.69 -0.58; O 89: 1.06 2.34 -1.57; Ga 60: 2.45 -1.02 -1.58; O 136: -0.68 0.78 -2.99; O 149: -0.61 -2.07 -2.35; Ga 52: -2.96 1.20 1.15; O 119: 1.77 -0.16 -2.97; O 132: -2.80 -0.29 2.28; Ga 26: 0.11 -0.87 -3.60; O 94: -1.81 3.19 -1.44; In 19: 0.35 -3.70 -1.34; Ga 37: 1.14 1.73 -3.39; O 142: 2.11 -2.77 -1.91", "about_this_form": ["The perfect film here is a lower form of the cell, to which the search for this defect led, though the drawn atoms are the first form's.", "This form came from a search for H on metal, which usually isn't the lowest at this charge: in r²SCAN a hydroxyl beside a metal–metal bond is often lower."], "atoms": [{"line": "O 1s of atom 89", "is": "the most changed O within 4 Å", "neighbours_(and_how_many_O_each_metal_has)": "Ga at 1.92 Å (6 O), In at 2.08 Å (6 O), In at 2.13 Å (5 O)", "from_the_defect_Å": 3.02, "in_the_perfect_film": "Ga at 1.95 Å (6 O), In at 2.04 Å (5 O), In at 2.12 Å (6 O)", "moved_from_there_Å": 0.12, "initial-state_shift_in_r²SCAN_eV": -1.2, "of_which_the_change_from_the_perfect_film_eV": -0.53, "shift_with_the_hole_eV": {"r²SCAN": -1.3, "LAK": -1.33, "HSE06": -1.35}}, {"line": "In 3d of atom 2", "is": "the nearest metal to an H on metal", "neighbours": "O at 2.13, 2.13, 2.20, 2.23 and 2.34 Å; H at 1.84 Å; nearest metal Ga at 3.03 Å", "from_the_defect_Å": 1.84, "in_the_perfect_film": "O at 2.04, 2.04, 2.12, 2.14 and 2.23 Å; nearest metal Ga at 3.02 Å", "moved_from_there_Å": 0.39, "initial-state_shift_in_r²SCAN_eV": -0.61, "of_which_the_change_from_the_perfect_film_eV": -0.47, "shift_with_the_hole_eV": {"r²SCAN": -0.69, "LAK": -0.75, "HSE06": -0.74}}], "other_atoms_within_4_Å": {"columns": "the atom (and its neighbours), its distance from the defect in Å, its initial-state shift in r²SCAN, and the change in that from the perfect film, in eV", "rows": ["Ga 40 (4 O and 1 H, was 4 O) 2.15 0.31 -0.02", "O 109 (Ga3) 2.59 0.68 -0.19", "O 85 (In2Ga) 2.72 -0.02 -0.19", "O 158 (InGa2) 2.85 0.34 -0.09", "O 124 (InGa2) 2.88 -0.22 -0.46", "O 152 (InGa2) 2.95 -0.53 -0.51", "Ga 60 (4 O) 3.09 -0.05 -0.12", "O 136 (In2Ga2) 3.16 -0.57 -0.21", "O 149 (InGa2) 3.19 -0.36 0.02", "Ga 52 (4 O) 3.39 -0.30 -0.36", "O 119 (Ga3) 3.46 0.15 -0.08", "O 132 (InGa2) 3.62 0.47 -0.26", "Ga 26 (4 O, was 5 O) 3.70 -0.16 -0.02", "O 94 (In2Ga) 3.94 -0.95 -0.47", "In 19 (6 O) 3.95 -0.68 -0.16", "Ga 37 (6 O) 3.97 -0.79 -0.21", "O 142 (In2Ga) 3.97 -0.73 -0.09"]}, "initial-state_shifts_in_r²SCAN_of_the_cell's_108_O": {"mean_change_from_the_perfect_film_of_the_12_within_4_Å_eV": -0.25, "greatest_eV": {"here": 0.74, "at_the_same_sites_in_the_perfect_film": 1.02}, "number_over_+0.8_eV": {"here": 0, "at_the_same_sites_in_the_perfect_film": 2}}, "rough_addition_to_the_shifts_beside_the_defect_if_it_were_alone,_with_no_background_or_free_carriers,_as_a_point_charge_in_the_film's_calculated_static_permittivity_eV": -0.2, "mean_seconds_for_one_hole_on_16_vCPUs,_with_the_last_two_starting_from_r²SCAN's_orbitals": {"the start in PBEsol": 260, "r²SCAN": 496, "LAK": 617, "HSE06": 3100}, "run_times": ["r²SCAN ground state, with core levels and field gradients, in VASP, 2 runs (180 to 181 atoms): 669 to 672 s each on 16 vCPUs (AMD EPYC, Intel Xeon).", "single points with a core hole in r²SCAN, then LAK, then HSE06, in VASP, 2 runs (181 atoms): 3,953 to 4,997 s each on 16 vCPUs (Intel Xeon).", "LAK ground state, with core levels and field gradients, in VASP (181 atoms): 1,152 s on 16 vCPUs (AMD EPYC).", "HSE06 ground state, with core levels and field gradients, in VASP (181 atoms): 3,180 s on 16 vCPUs (Intel Xeon)."]}